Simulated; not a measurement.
{"formula": "Ni3V2O8", "space_group": "Cmce", "property": "relaxed structure and ground state", "method": {"name": "optB86b-vdW", "program": "VASP 6.6.1", "in_general": "The crystal is relaxed with density functional theory in VASP, a plane-wave PAW code, using optB86b-vdW, a nonlocal van der Waals functional, with spin. DFT starts from a learned potential's guess (PET-MAD or PET-OMat) where that lies near the starting structure, and from the starting structure too where the guess goes far. A few collinear magnetic orders are tried wherever a moment survives, and the relaxation keeps the starting symmetry unless such an order lowers it. All this is at 0 K, for perfectly ordered crystals, without zero-point energy, spin–orbit coupling or a Hubbard U. VASP gives the energies, forces and stresses, and our own optimiser moves the atoms and the cell, with the stress corrected for the finite cutoff.", "caveats": ["This functional's exchange is a GGA's, which makes a magnetic insulator's gap far too narrow, or closes it. In our test rev-vdW-DF2 gave NiCl₂ 1.0 eV, where HSE06 gave 4.2."]}, "notes": ["This functional's exchange is a GGA's, which makes a magnetic insulator's gap far too narrow, or closes it. In our test rev-vdW-DF2 gave NiCl₂ 1.0 eV, where HSE06 gave 4.2."], "structure": {"cell": {"a": 5.863, "b": 11.388, "c": 8.177}, "sites": [["Ni", "4a", 0, 0, 0], ["Ni", "8e", 0.25, 0.1299, 0.25], ["V", "8f", 0, 0.1252, 0.618], ["O", "8f", 0, 0.0002, 0.2461], ["O", "8f", 0, 0.2471, 0.2335], ["O", "16g", 0.2393, 0.1187, 0.4965]], "relaxed_in": "optB86b-vdW", "starting_structure": "a measured one from the Crystallography Open Database", "before_relaxation": {"space_group": "Cmce", "cell": {"a": 5.933, "b": 11.385, "c": 8.239}, "sites": [["Ni", "4a", 0, 0, 0], ["Ni", "8e", 0.25, 0.131, 0.25], ["V", "8f", 0, 0.124, 0.62], ["O", "8f", 0, 0.001, 0.241], ["O", "8f", 0, 0.249, 0.233], ["O", "16g", 0.237, 0.121, 0.495]]}}, "values": {"volume_Å3_per_atom": 10.5, "density_g_per_cm3": 4.94, "formation_energy_eV_per_atom": -1.735, "band_gap_eV": 0.87, "least_direct_gap_eV": 0.91, "magnetic_order": "antiferromagnetic", "net_spin_moment_μB_per_formula_unit": 0.0, "largest_atomic_spin_moment_μB": 1.45}, "measured": ["Measured at an unlisted temperature: a = 5.933 Å, b = 11.385 Å and c = 8.239 Å (Isasi, Journal of Alloys and Compounds 322, 89, 2001; COD 1526438). The relaxed volume is 1.9% smaller. In the measured cell, the relaxed fractional coordinates put every atom within 0.05 Å of its measured place."], "notes_on_the_results": {"notes": ["Relaxed Ni₃V₂O₈: space group Cmce, 26 atoms in the primitive cell, 10.50 Å³ per atom, 4.94 g/cm³", "Neighbours: Ni1 has 6 O (2 at 2.01 and 4 at 2.04 Å) [NiO₆ octahedron, angles 83 to 97°]. Ni2 has 6 O (2 at 1.99, 2 at 2.02 and 2 at 2.08 Å) [NiO₆ octahedron, angles 87 to 96°]. V has 4 O (2 at 1.72, 1 at 1.73 and 1 at 1.81 Å) [VO₄ tetrahedron]. O1 has 1 V at 1.81 Å and 3 Ni (1 at 2.01 and 2 at 2.08 Å). O2 has 1 V at 1.73 Å and 2 Ni at 1.99 Å. O3 has 1 V at 1.72 Å and 2 Ni at 2.02 and 2.04 Å. The shortest Ni–Ni distance is 2.92 Å, Ni–V 3.33 Å and V–V 3.44 Å.", "Formation energy: −1.735 eV per atom, from ferromagnetic fcc Ni (space group Fm-3m), bcc V (space group Im-3m) and O₂ molecules.", "Magnetism: undecided, since the lowest states are too close to rank with confidence. One has a net moment of 2.0 μB per formula unit, and the results here are for another, which is antiferromagnetic, with no net moment. Spins are opposed in half of the Ni1–Ni2 pairs at 2.92 Å and in all of the Ni2–Ni2 pairs at 2.93 Å. The moments within atomic spheres, whose radii are about 0.4 of each atom's shortest bond and so grow with it, are Ni1 ±1.45; Ni2 ±1.44; V ±0.04; O1 ±0.04; O3 ±0.08 and 0.00 μB.", "This is the lowest state found from 18 collinear starts. On the structure relaxed from parallel spins, rougher runs with fewer k-points give the states these energies in meV per Ni, by the share of pairs that are opposed: half of Ni1–Ni2 at 2.93 Å, all of Ni2–Ni2 at 2.93 Å, none at 4.91 Å, none of Ni1–Ni1 at 5.04 Å and all of Ni2–Ni2 at 5.06 Å, −9.2; this order (half of Ni1–Ni2 at 2.93 Å, all of Ni2–Ni2 at 2.93 Å, none at 4.91 Å, all of Ni1–Ni1 at 5.04 Å and all of Ni2–Ni2 at 5.06 Å), −9.2; half of Ni1–Ni2 at 2.93 Å, all of Ni2–Ni2 at 2.93 Å, none at 4.91 Å, all of Ni1–Ni1 at 5.04 Å and none of Ni2–Ni2 at 5.06 Å, −7.6; all of Ni1–Ni2 at 2.93 Å, none of Ni2–Ni2 at 2.93 Å, all at 4.91 Å, none of Ni1–Ni1 at 5.04 Å and none of Ni2–Ni2 at 5.06 Å, −4.2; parallel, 0. With each relaxed and with the full k-points, this state lies 9.8 meV per Ni below parallel spins. The order that is lowest in the list ends 0.1 meV per Ni above this one. The list leaves out further states, from −5.3 up.", "Band gap (optB86b-vdW): 0.87 eV, indirect, from the zone-boundary point k = (0, 1, 0) to the zone-boundary point k = (0, 0, 0.5). The least direct gap is 0.91 eV, at a point near k = (0, 0.48, 0.44). Here k is in the reciprocal axes of the conventional cell."]}, "run_times": {"this_calculation": ["The learned potential PET-OMat, first guess at the structure, which DFT may not use (26 atoms): 10 s on 4 vCPUs (AMD EPYC).", "VASP, optB86b-vdW single point, 24 runs: from 97 s (26 atoms, 45 k-points, light settings) to 16 min (52 atoms, 24 k-points, spin-polarised, light settings) on 32 vCPUs, summing to 2.4 h.", "The learned potential PET-OMat, finite-difference Hessian to precondition DFT's relaxation, 3 runs (26 atoms): 14 to 19 s each on 4 vCPUs (AMD EPYC), summing to 49 s.", "VASP, optB86b-vdW relaxation, 3 runs (26 atoms, 45 k-points, spin-polarised): from 8.3 min to 14 min (both of those: 4 steps) on 32 vCPUs, summing to 35 min.", "VASP, optB86b-vdW single point with band energies (26 atoms, 90 k-points, bands at 358 k-points, spin-polarised): 3.1 h on 32 vCPUs (AMD EPYC).", "Together these used 195 vCPU-hours."]}}